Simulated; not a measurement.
{"formula": "ZnBe2F6", "space_group": "C2/c", "property": "band gap", "method": {"name": "HSE06, without phonons or spin–orbit coupling, but for the values that name the coupling", "program": "dft"}, "notes": ["HSE06's band edges were sought on its k-mesh, at points where the ground state's bands lie at or near their edges, and where its own levels pointed to a narrower gap. So a place that symmetry doesn't fix is usually taken from those bands, and is only rough.", "Coordinates of k are in the reciprocal axes of the conventional cell."], "structure": {"cell": {"a": 9.472, "b": 8.679, "c": 5.133, "beta": 109.08}, "sites": [["Zn", "4e", 0, 0.1119, 0.25], ["Be", "8f", 0.1998, 0.4175, 0.2347], ["F", "8f", 0.1228, 0.0712, 0.6534], ["F", "8f", 0.1452, 0.4924, 0.4598], ["F", "8f", 0.1486, 0.2501, 0.1933]], "relaxed_in": "r²SCAN", "starting_structure": "a calculated one from the Alexandria database"}, "values": {"band_gap_eV": 8.53, "gap_type": "indirect", "valence_top_at": "near k = (0.98, 0, −0.24)", "conduction_bottom_at": "Γ", "least_direct_gap_eV": 8.74, "least_direct_gap_at": "Γ", "band_gap_with_spin_orbit_eV": 8.53}, "ground_state": {"method": "r²SCAN", "program": "dft", "energy_above_hull_meV_per_atom": 18, "band_gap_eV": 6.7, "magnetic_order": "none"}, "notes_on_the_results": {"notes": ["Spin–orbit coupling doesn't change the gap in r²SCAN on this structure, and so is taken not to change HSE06's."], "on_the_method": {"known_error": "In our tests on 19 halides to which it gave over 6 eV, HSE06 was 2 eV narrower than the measured gap on average."}}, "run_times": {"this_property": ["HSE06 single point with band energies (18 atoms, 30 k-points, bands at 6 k-points): 22 s on 16 vCPUs (Intel Xeon).", "r²SCAN+SOC single point with band energies (18 atoms, 48 k-points, with a search for the band edges over many further k-points): 15 s on 16 vCPUs (Intel Xeon).", "Together these used 9.9 vCPU-minutes.", "Of these, the runs added for a study of the band edges with spin–orbit coupling (methods run: r²SCAN+SOC) used 4.0 vCPU-minutes.", "A calculation may also rest on runs that weren't added for it."]}}